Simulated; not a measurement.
{"formula": "AcAuSbH", "space_group": "P3m1", "property": "effective masses", "method": {"name": "r²SCAN without spin–orbit coupling or phonons, as the bare bands' conductivity masses, averaged over each edge's carriers at 300 K", "program": "The DFT code and BoltzTraP2 26.3.1", "known_error": "In our tests against HSE06 with spin–orbit coupling, r²SCAN's mean masses were 8% off for the electrons of 12 semiconductors and 13% off for the holes of nine, which were mostly too light."}, "notes": ["A carrier's mass is the harmonic mean over directions.", "The distance to the next band is the least at one k-point, among the states within 0.1 eV of the edge.", "Spin–orbit coupling on its heavy atoms can change the masses markedly.", "Spin–orbit coupling splits a degenerate valence top, and can make the holes' density-of-states mass lighter.", "The remaining notes are on the crystal's structure and ground state.", "With spin–orbit coupling a gap in r²SCAN is usually too narrow, so it needn't be nearer the real one than the gap without."], "caution": "The crystal's structure or ground state is in some doubt; see the notes after the results.", "structure": {"cell": {"a": 4.639, "c": 4.831}, "sites": [["Ac", "1a", 0, 0, 0], ["Au", "1b", "1/3", "2/3", 0.4103], ["Sb", "1c", "2/3", "1/3", 0.5557], ["H", "1b", "1/3", "2/3", 0.0407]], "relaxed_in": "r²SCAN", "starting_structure": "a calculated one from the Alexandria database"}, "values": {"electron_mass_mₑ": 0.31, "electron_masses_by_direction_mₑ": {"in the ab plane": 0.26, "along c": 0.52}, "electron_density_of_states_mass_mₑ": 0.32, "effective_density_of_conduction_states_at_300_K_per_cm3": 4.5e+18, "conduction_bottom_at": "Γ", "distance_to_the_next_conduction_band_eV": 2.08, "hole_mass_mₑ": 0.13, "hole_masses_by_direction_mₑ": {"in the ab plane": 0.096, "along c": 0.37}, "hole_density_of_states_mass_mₑ": 0.28, "effective_density_of_valence_states_at_300_K_per_cm3": 3.7e+18, "valence_top_at": "A", "distance_to_the_next_valence_band_eV": 0.0}, "ground_state": {"method": "r²SCAN", "program": "dft", "energy_above_hull_meV_per_atom": 0, "magnetic_order": "none"}, "notes_on_the_results": {"notes": ["Two bands meet at the valence top, to within 5 meV.", "The interpolation failed our checks on a uniform k-mesh of 675 points, so these masses are from one of 1,764, with any finer points near the band edges.", "The remaining notes are on the crystal's structure and ground state.", "Without spin–orbit coupling, a narrow gap in r²SCAN of a compound of Sb, Te, Hg or Tl can be too wide as well as too narrow."]}, "run_times": {"this_property": ["r²SCAN single point with band energies, 11 runs (4 atoms, 336 k-points): from 13 s (bands at 6 k-points) to 54 s (bands at 320 k-points) on 4 vCPUs (Intel Xeon), summing to 6.1 min.", "r²SCAN single point with band energies, 2 runs (4 atoms, 336 k-points): 7 s (bands at 652 k-points) and 7 s (bands at 737 k-points) on 16 vCPUs (AMD EPYC).", "BoltzTraP2, band interpolation and Boltzmann transport (4 atoms, 3 bands, 368 irreducible k-points): 42 s on 4 vCPUs (Intel Xeon).", "BoltzTraP2, band interpolation and Boltzmann transport (4 atoms, 3 bands, 1,878 irreducible k-points): 3.5 min on 32 vCPUs (AMD EPYC).", "Together these used 2.4 vCPU-hours."]}}